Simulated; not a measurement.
{"formula": "Cs2HgBr", "space_group": "Cmcm", "property": "band gap", "method": {"name": "HSE06, without phonons or spin–orbit coupling, but for the values that name the coupling", "program": "dft", "known_error": "In our tests HSE06 closed several narrow gaps, of up to 0.3 eV, and an optical one of 0.75 eV. A zero can also be false where the real crystal has a lower symmetry."}, "notes": ["The calculation keeps the crystal's symmetry, so it could miss a gap that needs orbitals or charges to order, or atoms to pair."], "structure": {"cell": {"a": 5.207, "b": 29.098, "c": 5.078}, "sites": [["Cs", "4c", 0, 0.07, 0.25], ["Cs", "4c", 0, 0.3156, 0.25], ["Hg", "4c", 0, 0.4725, 0.25], ["Br", "4c", 0, 0.1931, 0.25]], "relaxed_in": "r²SCAN+rVV10", "starting_structure": "a calculated one from the Alexandria database"}, "values": {"band_gap_eV": 0.0, "band_gap_with_spin_orbit_eV": 0.0}, "ground_state": {"method": "r²SCAN+rVV10", "program": "dft", "energy_above_hull_meV_per_atom": 53, "band_gap_eV": 0.0, "band_gap_with_spin_orbit_eV": 0.0, "magnetic_order": "none"}, "notes_on_the_results": {"notes": ["When HSE06 is made self-consistent with spin–orbit coupling, there is still no gap."]}, "run_times": {"this_property": ["HSE06 single point with band energies (8 atoms, 50 k-points, bands at 9 k-points): 25 s on 32 vCPUs (AMD EPYC).", "r²SCAN+SOC single point with band energies (8 atoms, 80 k-points, with a search for the band edges over many further k-points): 26 s on 16 vCPUs (AMD EPYC).", "HSE06+SOC single point with band energies (8 atoms, 50 k-points, bands at 1 k-point): 80 s on 32 vCPUs (AMD EPYC).", "r²SCAN single point, 2 runs (8 atoms): 6 s (30 k-points) and 17 s (240 k-points) on 4 vCPUs (AMD EPYC).", "r²SCAN single point with band energies (8 atoms, 120 k-points, bands at 125 k-points): 12 s on 16 vCPUs (AMD EPYC).", "Together these used 68 vCPU-minutes."]}}